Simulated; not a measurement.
{"formula": "MnIr5Al4", "space_group": "P4/mmm", "property": "orbital make-up of the electronic states", "method": {"name": "r²SCAN, with Löwdin's projections of the states", "program": "our DFT code", "known_error": "In our tests on 61 crystals, our DFT code and VASP agreed within 0.05 eV on a centre and 1 point on a share nine times in ten, but another choice of orbitals often changes a share by 10 to 60% of itself, and typically moves a centre by 0.1 eV, or by 0.3 for an early metal's d and 0.7 for a metal's p."}, "notes": ["Our DFT code projects the states on free atoms' orbitals, made orthogonal by Löwdin's method, and our own script averages over energy, so counts and shares are approximate.", "A shell's centre is the mean energy of the middle 80% of its filled states, over all its element's atoms, and its marks are the means around their 10% and 90% points. Its count includes its share of the bonds, so a formally empty shell has one too.", "Energies are from the Fermi level, and states are counted down to −12 eV, or −17 for Al 3p. A shell may have gaps between its marks, so its centre is a mean and needn't be a level. Weight in a distant band can pull a mark far out, and the centre too.", "Densities of states are of both spins, and are converged to about 5%, except beside narrow peaks and in dips. Those at the Fermi level are averaged over about 0.1 eV, so beside a steep edge they take in its tail.", "The rest of the states lies in shells that aren't named, such as most elements' outer s, or in no orbital, as between the atoms. Most metals' empty p shells aren't projected on, so their neighbours' counts and shares take in part of that weight.", "These states are calculated without spin–orbit coupling, which would split Ir 5d.", "The remaining notes are on the crystal's structure and ground state.", "r²SCAN can give a metal moments that are too large, or that the real one lacks, and can choose the wrong order."], "structure": {"cell": {"a": 3.001, "c": 15.058}, "sites": [["Mn", "1a", 0, 0, 0], ["Ir", "1d", 0.5, 0.5, 0.5], ["Ir", "2h", 0.5, 0.5, 0.106], ["Ir", "2h", 0.5, 0.5, 0.3028], ["Al", "2g", 0, 0, 0.1995], ["Al", "2g", 0, 0, 0.4]], "relaxed_in": "r²SCAN", "starting_structure": "a calculated one from the Alexandria database"}, "values": {"filled_shells": {"Mn 3d": {"electrons_per_atom": 5.5, "centre_eV": -2.81, "lower_mark_eV": -5.1, "upper_mark_eV": -0.8}, "Ir 5d": {"electrons_per_atom": 8.2, "centre_eV": -3.71, "lower_mark_eV": -6.3, "upper_mark_eV": -1.6}, "Al 3p": {"electrons_per_atom": 2.2, "centre_eV": -5.31, "lower_mark_eV": -9.1, "upper_mark_eV": -1.9}}, "states_at_the_fermi_level_per_eV_per_atom": 0.15, "mean_states_per_eV_per_atom_in_ranges_from_the_fermi_level": {"−1.5 to 0 eV": 0.37, "−0.3 to 0 eV": 0.17, "0 to 0.3 eV": 0.16, "0 to 1.5 eV": 0.38}, "shares_at_the_fermi_level_percent": {"Ir 5d": 60, "Al 3p": 13, "Mn 3d": 12, "the rest": 14}, "states_at_the_fermi_level_per_eV_per_atom_of_its_element": {"Mn 3d": 0.18, "Ir 5d": 0.18, "Al 3p": 0.049}}, "ground_state": {"method": "r²SCAN", "program": "our DFT code", "energy_above_hull_meV_per_atom": 9, "magnetic_order": "antiferromagnetic"}, "notes_on_the_results": {"notes": ["Within 1.5 eV of the Fermi level the density of states, per eV and atom and averaged over about 0.1 eV, is highest (0.61) at −1.40 eV. Within 1.5 eV of the Fermi level it is lowest (0.15) at the Fermi level."]}, "run_times": {"this_property": ["Our DFT code, r²SCAN single point with density of states (20 atoms, 432 k-points, 1,452-point k-mesh for the density of states, spin-polarised): 1.8 min on 16 vCPUs (AMD EPYC)."]}}